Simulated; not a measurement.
{"formula": "Ba4Sr3", "space_group": "P6/mmm", "property": "electric field gradients and quadrupole couplings", "method": {"name": "r²SCAN", "program": "dft", "known_error": "In our tests on 74 crystals, none a known magnet or with a U, 83 quadrupole couplings lay typically 10% from the measured ones, but small ones can be far off, and in four salts with nearly degenerate d orbitals Fe's Mössbauer splittings were mostly 1.6 to 3 times too large."}, "notes": ["The gradients are those of the magnetic state, whose order, uneven filling of the orbitals or slight distortion can give a site a gradient or an asymmetry that the structure's symmetry forbids. An NQR line leaves out the hyperfine field of that order, which would split it."], "caution": "Some of these results are doubtful; see the notes after them.", "structure": {"cell": {"a": 8.117, "c": 8.057}, "sites": [["Ba", "2c", "1/3", "2/3", 0], ["Ba", "2e", 0, 0, 0.2443], ["Sr", "3g", 0.5, 0, 0.5]], "relaxed_in": "r²SCAN", "starting_structure": "a calculated one from the Alexandria database"}, "values": {"sites": null}, "ground_state": {"method": "r²SCAN", "program": "dft", "energy_above_hull_meV_per_atom": 32, "magnetic_order": "ferromagnetic"}, "notes_on_the_results": {"notes": ["The gradients are for atoms at rest. Vzz is the tensor's principal value of largest size, in 10²¹ V/m², and η its asymmetry. C_Q is the size of eQVzz/h, for ¹³⁷Ba, which has spin 3/2 and Q = +236 mb (Stone, IAEA, INDC(NDS)-0833, 2021). A site's number counts its element's sites in the structure's order. None is given as a value, since a gradient at Ba didn't settle.", "The gradient at Ba1 didn't settle, since its Vzz of about −2.58 changes by 1.52 on a coarser mesh of k-points.", "At Ba2, Vzz = +10.1 along c (towards a neighbouring Ba) and η = 0, so ¹³⁷Ba has C_Q = 57.7 MHz and its NQR line at 28.9 MHz.", "Vzz at other sites: Sr +1.59.", "At another element's site that isn't called unsure, a coarser mesh of k-points may change the gradient by up to a quarter, or by 0.04 × 10²¹ V/m² where it is small.", "The remaining notes are on the crystal's structure and ground state.", "DFT often gives a metal weak moments that the real one lacks, so this one's may not be real."]}, "run_times": {"this_property": ["r²SCAN single point with electric field gradients, 2 runs (7 atoms, spin-polarised): 4.4 min (8×8×8 k-mesh) and 7.7 min (10×10×10 k-mesh) on 16 vCPUs (Intel Xeon)."]}}